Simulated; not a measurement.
{"formula": "Li2CaNbF8", "space_group": "I-4", "property": "refractive index and optical absorption", "method": {"name": "r²SCAN by independent particles, moved to HSE06's gap, without excitons, local fields, phonons or spin–orbit coupling", "program": "dft", "known_error": "We have no test on magnets, and in our tests on 54 other crystals with direct gaps over 1.2 eV, it missed the refractive index measured below the gap by 3% on average."}, "notes": ["In a magnet one shift for all transitions is crude, and those within an ion's own shell, which colour many such crystals, are missing.", "The onsets share the error of HSE06's gap. In our one test on a magnet of a 4d or 5d metal HSE06's gap was about 2 eV wider than the measured one, and in 44 magnetic insulators of 3d metals it missed by 0.7 eV on average.", "Coordinates of k are in the reciprocal axes of the conventional cell.", "The remaining notes are on the crystal's structure and ground state.", "r²SCAN can choose the wrong magnetic order, or give one to a crystal that really has none."], "caution": "Some of these results are doubtful; see the notes after them.", "values": {"refractive_index_at_long_wavelengths": 1.53, "electronic_permittivity": 2.33, "refractive_index_at_589_nm": 1.54, "refractive_index_at_589_nm_by_polarisation": {"across c": 1.53, "along c": 1.55}, "birefringence_at_long_wavelengths": 0.02, "birefringence_at_589_nm": 0.022, "abbe_number": 75, "onset_of_direct_absorption_at_1_per_μm_eV": 4.37, "onset_above_band_gap_eV": 1.16, "onset_of_direct_absorption_at_10_per_μm_eV": 8.72, "direct_absorption_at_589_nm_per_μm": 0, "efficiency_of_an_ideal_solar_cell_0.5_μm_thick_by_direct_absorption_percent": 0.4}, "structure": {"cell": {"a": 5.092, "c": 10.363}, "sites": [["Li", "2a", 0, 0, 0], ["Li", "2c", 0, 0.5, 0.25], ["Ca", "2b", 0, 0, 0.5], ["Nb", "2d", 0, 0.5, 0.75], ["F", "8g", 0.1415, 0.2923, 0.9093], ["F", "8g", 0.1846, 0.7826, 0.3234]], "relaxed_in": "r²SCAN", "starting_structure": "a calculated one from the Open Quantum Materials Database"}, "ground_state": {"method": "r²SCAN", "program": "dft", "energy_above_hull_meV_per_atom": 0, "magnetic_order": "ferromagnetic", "kind_of_order_is_decided_in_this_method": false}, "notes_on_the_results": {"notes": ["Every transition is moved up by 1.59 eV, which makes the least direct gap 3.24 eV, as in HSE06. The band gap in HSE06 is 3.21 eV, and without phonons nothing is absorbed between the two.", "The transition across r²SCAN's least direct gap, at the zone-boundary point k = (0.5, 0.5, 0), is forbidden or nearly so: its Kane energy 2|p|²/m is under 0.01 eV. No transition at that point up to 3.0 eV higher has a mean Kane energy of 1 eV.", "Direct absorption that is under 1 per μm, but can still matter in a thick piece, begins at the least direct gap of 3.24 eV.", "Some polarisation reaches 1 per μm at 4.35 eV, but from 4.48 to 8.01 eV none does, and only at 8.18 eV do they all. By axis, it is first reached at 8.18 eV across c and 4.35 eV along c. In between, the strongest absorption falls back to 0.00 per μm, at 4.64 eV.", "Up to 10 eV, the mean ε₂, smoothed by 0.1 eV, has a peak of 1.7 at 9.5 eV.", "A weaker band lies below the main absorption, and the onset at 1 per μm may be either's.", "The remaining notes are on the crystal's structure and ground state.", "The magnetic order is undecided, since the lowest states are too close to rank with confidence.", "The gap depends on the order: in r²SCAN and on the same k-points, another state, with opposed spins and no net moment, has a gap that is 0.09 eV wider.", "Without a U, the gap in r²SCAN of a compound with moments on an open d shell can be several times too narrow."]}, "run_times": {"this_property": ["HSE06 single point (12 atoms, 4×4×4 k-mesh, spin-polarised): 17 s on 16 vCPUs (Intel Xeon).", "r²SCAN single point with independent-particle optics (12 atoms, 288 k-points, 144-point k-mesh for the optics, 85 bands, k·p interpolation between the k-points, spin-polarised): 69 s on 4 vCPUs (Intel Xeon).", "r²SCAN single point with independent-particle optics (12 atoms, 288 k-points, 1 k-point for the optics, 27 empty bands, spin-polarised): 37 s on 4 vCPUs (AMD EPYC).", "Together these used 12 vCPU-minutes."]}}